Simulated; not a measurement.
{"formula": "Sr2CaMoO6", "space_group": "P2_1/c", "property": "point defect", "of": {"defect": "Li on Sr's site"}, "method": {"name": "DD-RSH-CAM supercell at one k-point, with the atoms held where r²SCAN left them after a search in PBEsol, and corrected for its size", "program": "VASP 6.6.1, with our DFT code for the band gap and the permittivities, and pydefect 0.10.1 for the correction", "known_error": "Four deep acceptors' levels were 0.4 to 1.2 eV deeper than measured."}, "notes": ["Charges from +1 to −1 were calculated, in a supercell of 80 atoms whose images lie 11.5 Å apart. There, at one mean-value k-point, away from Γ, VASP relaxed nine defect structures with PBEsol, and then, with r²SCAN, the best at each charge that the defect held. A relaxation stops, often at its first step in the second functional, once it is predicted to gain under 4 meV more in the first or 8 meV in the second, and that gain is counted. One that runs out of steps may have up to 50 meV left. The size correction (after Kumagai and Oba) uses a static permittivity of 21 to 25 by axis.", "VASP then ran DD-RSH-CAM on four of the defect's structures and on the perfect cell, with the atoms held. Those are the states that were stable in r²SCAN or might become so, and the hybrid hasn't tested any other charge. The valence-band top is the perfect cell's highest level, moved by r²SCAN's step from its k-point to the true top, and the gap of 5.0 eV is DD-RSH-CAM's by our DFT code. DD-RSH-CAM's share of exact exchange falls from 100% at short range to 23% at long range, which is the inverse of the crystal's electronic permittivity, and is half way between at 0.3 Å. Where a band edge is made of d levels whose shell isn't full, DD-RSH-CAM's gap can be far too wide: by 1 to 3 eV in the monoxides from MnO to NiO (Liu et al., 2020, J. Phys.: Condens. Matter 32, 015502). In our tests it is 0.7 eV too wide in TiO₂, whose shell is empty, and in LiCoO₂, whose cobalt has no moment, it is 6.5 eV where HSE06 gives 4.2.", "This Li has no valence electron left to give once the defect's charge is −1, so at +1 the further holes are on the host's atoms. Only the nearest neighbours are listed, so longer bonds may be left out.", "The remaining notes are on the crystal's structure and ground state.", "The gap in r²SCAN is typically 20 to 30% too narrow, by our tests."], "caution": "Some of these results are doubtful; see the notes after them.", "values": {"host_band_gap_eV": 4.97, "stable_charges": [1, 0, -1], "transition_levels": [{"charges": "+1/0", "above_valence_band_eV": 2.13, "below_conduction_band_eV": 2.84}, {"charges": "0/-1", "above_valence_band_eV": 2.18, "below_conduction_band_eV": 2.79}]}, "structure": {"cell": {"a": 5.749, "b": 5.871, "c": 9.979, "beta": 124.98}, "sites": [["Sr", "4e", 0.2583, 0.044, 0.7486], ["Ca", "2a", 0, 0, 0], ["Mo", "2d", 0.5, 0, 0.5], ["O", "4e", 0.191, 0.0268, 0.2733], ["O", "4e", 0.2714, 0.687, 0.04], ["O", "4e", 0.3644, 0.2322, 0.0475]], "relaxed_in": "r²SCAN", "starting_structure": "a measured one from the Crystallography Open Database"}, "ground_state": {"method": "r²SCAN", "program": "our DFT code", "energy_above_hull_meV_per_atom": 0, "magnetic_order": "none"}, "notes_on_the_results": {"notes": ["As the Fermi level rises through the gap, the defect's charge goes from +1 to 0, then −1. (+1/0) lies 2.13 eV above the valence-band top and 2.84 eV below the conduction-band bottom. (0/−1) lies 2.18 eV above the valence-band top and 2.79 eV below the conduction-band bottom.", "Counting from the valence-band top, the study from r²SCAN's energies, in HSE06's gap of 3.8 eV, has (+1/0) unsettled at 0.84 eV; (0/−1) at 1.29 eV. That puts (0/−1) 2.49 eV below HSE06's conduction-band bottom. That study's energy at a charge of 0 isn't plain r²SCAN's, whose self-interaction tends to spread a carrier. The trapped hole's energy is taken from its orbital, as calculated in the same structure without that carrier.", "At a charge of −1, it has 4 O at 2.05 to 2.22 Å, where Sr had 8 O at 2.50 to 2.90 Å (of which 5 O are now 3.43 to 3.80 Å away), and lies 1.1 Å off the site. At a charge of 0, with one unpaired electron and 88% of the atoms' spin on two O, it has 4 O at 1.98 to 2.21 Å, where Sr had 8 O at 2.50 to 2.90 Å (of which 5 O are now 3.56 to 3.80 Å away), and lies 1.1 Å off the site. At a charge of +1, it has 4 O at 1.96 to 2.94 Å, where Sr had 8 O at 2.50 to 2.90 Å (of which 4 O are now 3.30 to 3.69 Å away), and lies 0.9 Å off the site, and one O atom has moved 1.2 Å towards the defect's site, and two O have formed a bond of 1.50 Å.", "At a charge of 0, DD-RSH-CAM leaves a force of 1.1 eV/Å, net of any in the perfect cell, on an atom, so that state might gain up to some tenths of an eV by relaxing. With self-interaction taken out, the study in r²SCAN traps a hole 1.29 eV from the valence-band top, at a charge of 0. Methods can differ by half an eV or more on such a carrier, even on one structure.", "The charge 0 is stable by only 0.03 eV, which is within this method's error, so it may not be stable at all. In the study in r²SCAN, the last hole at a charge of +1 is bound hardly more deeply, if at all, than one that traps itself in the perfect crystal, which gains 0.89 eV with its self-interaction avoided. So it may belong or pass to the host, and that charge may not be stable."]}, "run_times": {"this_property": ["Our DFT code, r²SCAN DFPT permittivity and Born charges with their ground state (20 atoms, 60 k-points, further k-points of its own for the field's response): 25 s on 16 vCPUs (AMD EPYC).", "Our DFT code, RPA@r²SCAN dielectric matrix at one q-point with its ground state (20 atoms, 2 k-points, 1,151 empty bands, 150 eV screening cutoff): 25 s on 16 vCPUs (AMD EPYC).", "Our DFT code, DD-RSH-CAM single point (20 atoms, 36 k-points): 85 s on 16 vCPUs (AMD EPYC).", "Our DFT code, DD-RSH-CAM's screened stand-in single point with band energies (20 atoms, 36 k-points, bands at 6 k-points): 2.9 min on 16 vCPUs (AMD EPYC).", "Our DFT code, r²SCAN single point (20 atoms, 36 k-points): 19 s on 4 vCPUs (AMD EPYC).", "Our DFT code, HSE06 single point with band energies (20 atoms, 36 k-points, bands at 6 k-points): 3.0 min on 16 vCPUs (AMD EPYC).", "Our DFT code, r²SCAN single point with band energies (20 atoms, 64 k-points, bands at 4 k-points): 29 s on 4 vCPUs (AMD EPYC).", "Our DFT code, r²SCAN DFPT Γ-point phonons, permittivity and Born charges with their ground state (20 atoms, 60 k-points, further k-points of its own for the field's response): 63 s on 16 vCPUs (AMD EPYC).", "pydefect, finite-size charge corrections, 20 runs: 2 to 4 s each on 4 vCPUs, summing to 47 s.", "Its runs, timed or not, include those on the perfect crystal, and the semilocal search for the defect's structures."]}}